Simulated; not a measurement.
{"formula": "Na3Ca2NbSe6", "space_group": "C2/m", "property": "orbital make-up of the electronic states", "method": {"name": "r²SCAN+rVV10, with Löwdin's projections of the states", "program": "our DFT code", "known_error": "In our tests on 61 crystals, our DFT code and VASP agreed within 0.05 eV on a centre and 1 point on a share nine times in ten, but another choice of orbitals often changes a share by 10 to 60% of itself, and typically moves a centre by 0.1 eV, or by 0.3 for an early metal's d and 0.7 for a metal's p."}, "notes": ["Our DFT code projects the states on free atoms' orbitals, made orthogonal by Löwdin's method, and our own script averages over energy, so counts and shares are approximate.", "A shell's centre is the mean energy of the middle 80% of its filled states, over all its element's atoms, and its marks are the means around their 10% and 90% points. Its count includes its share of the bonds, so a formally empty shell has one too.", "Energies are from the valence-band top, and states are counted down to −17 eV. A shell may have gaps between its marks, so its centre is a mean and needn't be a level. Weight in a distant band can pull a mark far out, and the centre too.", "The shares of the highest filled and the lowest empty state are means over any states that are degenerate with them. Those within 0.3 eV can differ, since a flatter band nearby can outweigh that state.", "The rest of the states lies in shells that aren't named, such as most elements' outer s, or in no orbital, as between the atoms. Most metals' empty p shells aren't projected on, so their neighbours' counts and shares take in part of that weight.", "The empty d shell of Ca is projected on for the shares, and not for the counts.", "The d shell of Ca is wide enough to take in part of the neighbours' states, so its weight in the filled states can be too high.", "These states are calculated without spin–orbit coupling, which would split Se 4p."], "caution": "The crystal's structure or ground state is in some doubt; see the notes after the results.", "values": {"filled_shells": {"Nb 4d": {"electrons_per_atom": 3.7, "centre_eV": null, "lower_mark_eV": null, "upper_mark_eV": -1.9}, "Se 4p": {"electrons_per_atom": 5.0, "centre_eV": -1.82, "lower_mark_eV": -3.3, "upper_mark_eV": -0.6}}, "shares_within_0.3_eV_of_the_valence_band_top_percent": {"Se 4p": 95, "Nb 4d": 2, "Ca 3d": 1, "the rest": 2}, "shares_within_0.3_eV_of_the_conduction_band_bottom_percent": {"Nb 4d": 70, "Se 4p": 20, "Ca 3d": 2, "the rest": 8}, "shares_of_the_highest_filled_state_percent": {"Se 4p": 98, "Ca 3d": 1, "the rest": 1}, "shares_of_the_lowest_empty_state_percent": {"Nb 4d": 75, "Se 4p": 12, "Ca 3d": 3, "the rest": 10}}, "structure": {"cell": {"a": 7.036, "b": 12.19, "c": 7.169, "beta": 109.31}, "sites": [["Na", "2a", 0, 0, 0], ["Na", "4g", 0, 0.328, 0], ["Ca", "4h", 0, 0.1664, 0.5], ["Nb", "2d", 0, 0.5, 0.5], ["Se", "4i", 0.2748, 0, 0.7258], ["Se", "8j", 0.2281, 0.348, 0.7283]], "relaxed_in": "r²SCAN+rVV10", "starting_structure": "a calculated one from the Alexandria database"}, "ground_state": {"method": "r²SCAN+rVV10", "program": "our DFT code", "energy_above_hull_meV_per_atom": 29, "magnetic_order": "none"}, "notes_on_the_results": {"notes": ["Part of Nb 4d lies far down, among the s bands, which pull its lower mark down to −7.6 eV, and can pull its centre too, which comes out at −2.98 eV, so neither is given as a value.", "The remaining notes are on the crystal's structure and ground state.", "At its size, the gap in r²SCAN+rVV10 is typically 20 to 40% too narrow, by our tests, and can be under half the real one."]}, "run_times": {"this_property": ["Our DFT code, r²SCAN+rVV10 single point with density of states, 2 runs (12 atoms, 5×5×5 k-mesh, 800-point k-mesh for the density of states): 73 to 88 s each on 16 vCPUs (Intel Xeon).", "Of these, the runs added for the analysis of the shells (methods run: r²SCAN+rVV10) used 19 vCPU-minutes.", "Of these, the runs added for the analysis of the band edges (methods run: r²SCAN+rVV10) used 23 vCPU-minutes.", "A calculation may also rest on runs that weren't added for it."]}}